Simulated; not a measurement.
{"formula": "NiRh2Pd", "space_group": "P4/mmm", "property": "band gap", "method": {"name": "HSE06, without phonons or spin–orbit coupling", "program": "dft", "known_error": "In our tests HSE06 closed several narrow gaps, of up to 0.3 eV, and an optical one of 0.75 eV. A zero can also be false where the real crystal has a lower symmetry."}, "notes": ["The remaining notes are on the crystal's structure and ground state.", "r²SCAN can give a metal moments that are too large, or that the real one lacks, and can choose the wrong order."], "caution": "The crystal's structure or ground state is in some doubt; see the notes after the results.", "structure": {"cell": {"a": 2.666, "c": 7.589}, "sites": [["Ni", "1a", 0, 0, 0], ["Rh", "2h", 0.5, 0.5, 0.233], ["Pd", "1b", 0, 0, 0.5]], "relaxed_in": "r²SCAN", "starting_structure": "a calculated one from the Alexandria database"}, "values": {"band_gap_eV": 0.0}, "ground_state": {"method": "r²SCAN", "program": "dft", "energy_above_hull_meV_per_atom": 75, "band_gap_eV": 0.0, "magnetic_order": "ferromagnetic", "kind_of_order_is_decided_in_this_method": false}, "notes_on_the_results": {"notes": ["Neither spin has a gap at the Fermi level in HSE06.", "HSE06's result is from a start with a U on the d or f orbitals (but none in the result), which ends 28 meV per atom below the usual start, with no atom moved.", "The remaining notes are on the crystal's structure and ground state.", "The magnetic order is undecided, since the lowest states are too close to rank with confidence.", "The ground state leaves out spin–orbit coupling, which is strong on Rh, and can change or remove the moments, and with them the order and any gap."]}, "run_times": {"this_property": ["HSE06 single point with band energies, 2 runs (4 atoms, 288 k-points, bands at 8 k-points, spin-polarised): 19 to 26 s each on 16 vCPUs (AMD EPYC).", "HSE06 single point (4 atoms, 288 k-points, spin-polarised): 13 s on 16 vCPUs (AMD EPYC).", "Together these used 15 vCPU-minutes."]}}